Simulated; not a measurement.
{"formula": "K4BaU3O12", "space_group": "Im-3m", "property": "Seebeck coefficient against doping and temperature", "of": {"carriers": "electrons"}, "method": {"name": "Boltzmann equation at a constant relaxation time, on HSE06's bands with spin–orbit coupling, as our own script fitted them to its levels and r²SCAN's", "program": "The DFT code and BoltzTraP2 26.3.1", "known_error": "In our only tests with gaps over 1 eV in r²SCAN, on three oxides and TiCoSb, whose gaps reach 2.2 eV, it fell short of all 14 measured coefficients, typically by a third."}, "notes": ["BoltzTraP2 interpolated the bands from 34 k-points that symmetry leaves distinct, and misses further points near the edges by about 2 meV.", "Each mass is that of one parabolic band with as many electrons and the same conductivity or Seebeck coefficient.", "While one sign of carrier conducts, the coefficient depends on how the relaxation time changes with energy, and not on its length. The second set of values has scattering in proportion to the density of states, which in doped crystals missed measurements by more, nearly always falling short, and sometimes had the wrong sign.", "Doping only moves the Fermi level in the static crystal's bands, which is crude at 10²¹ per cm³. Phonon drag and polarons are left out, and whether the crystal can be so doped or so heated isn't calculated.", "The remaining notes are on the crystal's structure and ground state.", "A real form can lie above another if it is made at high pressure or temperature. DFT can also misrank two forms, as r²SCAN puts rutile above anatase, and hcp Co above bcc.", "Where empty 5f levels set the gap, that in r²SCAN can be far narrower than a hybrid functional's, and we haven't tested it against measurement.", "With spin–orbit coupling a gap in r²SCAN is usually too narrow, so it needn't be nearer the real one than the gap without."], "caution": "Some of these results are doubtful; see the notes after them.", "structure": {"cell": {"a": 8.825}, "sites": [["K", "8c", 0.25, 0.25, 0.25], ["Ba", "2a", 0, 0, 0], ["U", "6b", 0, 0.5, 0.5], ["O", "12d", 0.25, 0, 0.5], ["O", "12e", 0.2841, 0, 0]], "relaxed_in": "r²SCAN", "starting_structure": "a calculated one from the Materials Project"}, "values": {"seebeck_coefficient_microvolt_per_K": null}, "ground_state": {"method": "r²SCAN", "program": "dft", "energy_above_hull_meV_per_atom": 35, "magnetic_order": "none"}, "notes_on_the_results": {"notes": ["The fit to HSE06's levels misses by more than our check allows. So the figures are only a guide, and aren't counted as this crystal's values.", "The bands are r²SCAN's, corrected by a fit to HSE06's own levels at 37 k-points. Near the edges the fit misses a point that is left out of it by about 42 meV, on average.", "The bands have a gap of 3.23 eV, against a gap of 1.68 eV in r²SCAN with spin–orbit coupling. HSE06 places f bands only roughly, so these results would be unreliable if the narrow f bands of U lay near a band edge, which this calculation doesn't tell.", "Within 0.3 eV of their bottom, the conduction bands have minima at a point near k = (0.23, 0, 0) (6 valleys), at Γ (one valley, 0.01 eV higher), at H (one valley, 0.03 eV higher), at a point near k = (0.17, 0.1, 0) (one valley, 0.13 eV higher) and further off at other points. Here k is in the reciprocal axes of the conventional cell. Near the conduction band's bottom the fit misses one of HSE06's own levels by 104 meV, so a valley there may be only the fit's, and the electrons' masses and coefficients may be well off. Valleys with a barrier of under 15 meV between them count as one.", "The electrons are so heavy that their band is probably the f band of U, so these values are unreliable.", "The highest power factor is sought among the dopings of 10¹⁷ to 10²¹ per cm³ that give the coefficient the carriers' own sign, and leave the Fermi level within 0.5 eV of the gap. At 600 and 900 K it is still rising at one of those limits.", "The remaining notes are on the crystal's structure and ground state.", "Another structure of this formula, one from the Materials Project in space group R-3m, lies 27 meV per atom below the crystal."]}, "run_times": {"this_property": ["r²SCAN+SOC single point with band energies, 5 runs (20 atoms, 3×3×3 k-mesh): from 5 s (bands at 4 k-points) to 18 s (bands at 8 k-points) on 16 vCPUs, summing to 76 s.", "Gaussian-process model of a hybrid's correction to the bands, 4 runs: 1 to 2 s each on 4 vCPUs (AMD EPYC), summing to 7 s.", "HSE06+SOC single point with band energies, 6 runs (20 atoms, 3×3×3 k-mesh, light settings): from 4.2 min (bands at 5 k-points) to 6.2 min (bands at 6 k-points) on 32 vCPUs (Intel Xeon), summing to 32 min.", "BoltzTraP2, band interpolation and Boltzmann transport (20 atoms, 19 bands, 34 irreducible k-points): 6 s on 4 vCPUs (AMD EPYC).", "BoltzTraP2, band interpolation and search for valleys (20 atoms, 19 bands, 34 irreducible k-points): 2 s on 4 vCPUs (AMD EPYC).", "Together these used 17 vCPU-hours."]}}